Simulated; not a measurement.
{"formula": "PbCrO4", "space_group": "P2_1/c", "property": "the elastic constants, and the bulk, shear and Young's moduli", "method": {"name": "small strains, starting from the crystal as relaxed in optB86b-vdW", "program": "VASP 6.6.1", "run_in": "optB86b-vdW", "as_run": ["VASP strained the relaxed crystal, in optB86b-vdW."], "in_general": "The cell is strained slightly along each independent direction, its atoms are relaxed, and the elastic constants are read from the stresses, in the ground state's own method and magnetic order. The moduli are Hill's means for a dense polycrystal at 0 K. They say how a perfect crystal gives at first, and nothing of when it yields or breaks. Our DFT code, VASP or ABINIT gives the forces and stresses, and our own scripts fit the constants to them. Outside our DFT code they also relax the atoms, and they correct VASP's stress for its cutoff."}, "notes": ["VASP strained the relaxed crystal, in optB86b-vdW."], "values": {"bulk_modulus_in_GPa": 51, "shear_modulus_in_GPa": 22, "Young's_modulus_in_GPa": 57}, "structure": {"cell": {"a": 6.806, "b": 7.445, "c": 8.739, "beta": 127.29}, "sites": [["Pb", "4e", 0.1754, 0.145, 0.2772], ["Cr", "4e", 0.3219, 0.6653, 0.2016], ["O", "4e", 0.1425, 0.6544, 0.6251], ["O", "4e", 0.1961, 0.5088, 0.2519], ["O", "4e", 0.3451, 0.5996, 0.0313], ["O", "4e", 0.3937, 0.2129, 0.1116]], "relaxed_in": "optB86b-vdW", "starting_structure": "a measured one from the Crystallography Open Database"}, "notes_on_the_results": {"notes": ["Elastic constants in GPa (atoms relaxed under strains of about 1%, x along a and y in the plane of a and b): C₁₁ = 111, C₁₂ = 23.5, C₁₃ = 32.2, C₂₂ = 93.4, C₂₃ = 34.4, C₃₃ = 78.5, C₄₄ = 25.5, C₅₅ = 13.5, C₆₆ = 17.2, C₁₅ = 1.7, C₂₅ = −6.5, C₃₅ = −2.6, C₄₆ = −7.5.", "A polycrystal, by Hill's mean: bulk modulus 51.0 GPa, shear modulus 21.8 GPa, Young's modulus 57.2 GPa, Poisson's ratio 0.31."]}, "run_times": {"this_calculation": ["The learned potential PET-OMat, finite-difference Hessian to precondition DFT's relaxation, 9 runs (24 atoms): 7 to 14 s each on 4 vCPUs, summing to 1.8 min.", "VASP, optB86b-vdW relaxation in a fixed cell for the elastic constants, 9 runs (24 atoms, 60 k-points): from 3.0 min (2 steps) to 18 min (4 steps) on 32 vCPUs, summing to 95 min.", "Together these used 51 vCPU-hours."]}}